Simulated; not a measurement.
{"formula": "Ag2CdSiSe2S2", "space_group": "Fmm2", "property": "effective masses", "method": {"name": "r²SCAN without spin–orbit coupling or phonons, as the bare bands' conductivity masses, averaged over each edge's carriers at 300 K", "program": "The DFT code and BoltzTraP2 26.3.1", "known_error": "In our tests against HSE06 with spin–orbit coupling, r²SCAN's mean masses were 8% off for the electrons of 12 semiconductors and 13% off for the holes of nine, which were mostly too light."}, "notes": ["A carrier's mass is the harmonic mean over directions.", "The distance to the next band is the least at one k-point, among the states within 0.1 eV of the edge.", "Coordinates of k are in the reciprocal axes of the conventional cell.", "The remaining notes are on the crystal's structure and ground state.", "r²SCAN puts Cu's and Ag's filled d levels too high, so such a compound's gap is typically 0.6 to 1.1 eV too narrow, and can close."], "structure": {"cell": {"a": 7.944, "b": 8.165, "c": 11.811}, "sites": [["Ag", "8b", 0.25, 0.25, 0], ["Cd", "4a", 0, 0, 0.2357], ["Si", "4a", 0, 0, 0.7329], ["Se", "8c", 0, 0.2212, 0.8516], ["S", "8d", 0.2168, 0, 0.6246]], "relaxed_in": "r²SCAN", "starting_structure": "a calculated one from the Open Quantum Materials Database"}, "values": {"electron_mass_mₑ": 0.18, "electron_masses_by_direction_mₑ": {"along b": 0.16, "along a": 0.18, "along c": 0.21}, "electron_density_of_states_mass_mₑ": 0.17, "effective_density_of_conduction_states_at_300_K_per_cm3": 1.8e+18, "conduction_bottom_at": "Γ", "distance_to_the_next_conduction_band_eV": 1.67, "hole_mass_mₑ": 0.9, "hole_masses_by_direction_mₑ": {"along a": 0.41, "along b": 1.3, "along c": 12}, "hole_density_of_states_mass_mₑ": 1.5, "effective_density_of_valence_states_at_300_K_per_cm3": 4.7e+19, "valence_top_at": "zone-boundary point k = (1, 0, 0)", "distance_to_the_next_valence_band_eV": 0.6}, "ground_state": {"method": "r²SCAN", "program": "dft", "energy_above_hull_meV_per_atom": 38, "magnetic_order": "none"}, "run_times": {"this_property": ["r²SCAN single point with band energies, 2 runs (8 atoms, 128 k-points): 24 s (bands at 58 k-points) and 24 s (bands at 73 k-points) on 4 vCPUs (AMD EPYC).", "r²SCAN single point with band energies, 4 runs (8 atoms, 128 k-points): from 12 s (bands at 252 k-points) to 22 s (bands at 320 k-points) on 16 vCPUs (AMD EPYC), summing to 65 s.", "BoltzTraP2, band interpolation and Boltzmann transport (8 atoms, 3 bands, 585 irreducible k-points): 21 s on 4 vCPUs (Intel Xeon).", "Together these used 22 vCPU-minutes."]}}